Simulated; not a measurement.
{"formula": "V2O5", "space_group": "P2_1/m", "property": "point defect", "of": {"defect": "interstitial O"}, "method": {"name": "HSE06 supercell at one k-point, with the atoms held where r²SCAN+rVV10 left them after a search in PBEsol, and corrected for its size, with a higher spin's energy counted from its closed shell's by a second code", "program": "VASP 6.6.1, with our DFT code for the band gap and the permittivities, our DFT code for the energy of a higher spin against its closed shell, and pydefect 0.10.1 for the correction", "known_error": "This sort of defect wasn't checked systematically, but donors' levels deeper than 0.1 eV were 0.3 eV from measured ones on average, and anion vacancies' 0.5 eV. None of those checks against measurement had a state whose energy was counted from its closed shell's by a second code, as one is here."}, "notes": ["Charges from +2 to −2 were calculated, in a supercell of 84 atoms whose images lie 10.0 Å apart. There, at one mean-value k-point, away from Γ, VASP relaxed 20 defect structures with PBEsol, and then, with r²SCAN+rVV10, the best at each charge that the defect held. A relaxation stops, often at its first step in the second functional, once it is predicted to gain under 4 meV more in the first or 8 meV in the second, and that gain is counted. One that runs out of steps may have up to 50 meV left. The size correction (after Kumagai and Oba) uses a static permittivity of 6 to 48 by axis.", "In such a compound of V, HSE06's gap may be too wide as well as too narrow, and the levels' depths err with it.", "The remaining notes are on the crystal's structure and ground state.", "The measured crystal that matches it was made under high pressure, and may be only metastable at normal pressure.", "A real form can lie above another if it is made at high pressure or temperature. DFT can also misrank two forms, as r²SCAN puts rutile above anatase, and hcp Co above bcc.", "The gap in r²SCAN+rVV10 is typically 20 to 30% too narrow, by our tests."], "caution": "Some of these results are doubtful; see the notes after them.", "structure": {"cell": {"a": 6.261, "b": 3.537, "c": 7.043, "beta": 90.46}, "sites": [["V", "2e", 0.1953, 0.25, 0.4002], ["V", "2e", 0.742, 0.25, 0.2181], ["O", "2e", 0.0369, 0.25, 0.1983], ["O", "2e", 0.261, 0.25, 0.6958], ["O", "2e", 0.4397, 0.25, 0.3242], ["O", "2e", 0.6765, 0.25, 0.0038], ["O", "2e", 0.8542, 0.25, 0.5325]], "relaxed_in": "r²SCAN+rVV10", "starting_structure": "a measured one from the Crystallography Open Database"}, "values": {"host_band_gap_eV": 2.89, "stable_charges": [2, 1, 0], "transition_levels": [{"charges": "+2/+1", "above_valence_band_eV": 0.55, "below_conduction_band_eV": 2.34}, {"charges": "+1/0", "above_valence_band_eV": 2.18, "below_conduction_band_eV": 0.71}]}, "ground_state": {"method": "r²SCAN+rVV10", "program": "our DFT code", "energy_above_hull_meV_per_atom": 16, "magnetic_order": "none"}, "notes_on_the_results": {"notes": ["VASP then ran HSE06 on four of the defect's structures and on the perfect cell, with the atoms held. Those are the states that were stable in r²SCAN or might become so, and the hybrid hasn't tested any other charge. The valence-band top is the perfect cell's highest level, moved by r²SCAN's step from its k-point to the true top, and the gap of 2.9 eV is HSE06's by our DFT code.", "As the Fermi level rises through the gap, the defect's charge goes from +2 to +1, then 0. (+2/+1) lies 0.55 eV above the valence-band top and 2.34 eV below the conduction-band bottom. (+1/0) lies 2.18 eV above the valence-band top and 0.71 eV below the conduction-band bottom. No negative state was found to be stable in the gap (though the crossing (0/−2) lies only 0.36 eV inside the conduction band).", "Counting from the valence-band top, the study from r²SCAN+rVV10's energies, in the same gap, has (+2/+1) at 0.62 eV; (+1/0) at 2.00 eV. Not all of that study's levels are settled.", "At a charge of 0, it has 1 O at 1.42 Å. At a charge of +1, with one unpaired electron and 79% of the atoms' spin on two O, it has 1 O at 1.30 Å. At a charge of +2, with two unpaired electrons and 72% of the atoms' spin on four O, it has 1 O at 1.30 Å.", "Where a closed shell's last filled and first empty orbitals lay close in energy and were at least partly localised, our DFT code relaxed it in r²SCAN+rVV10 both without spin and as a triplet. For the charge of +2, where they lay 0.47 eV apart, the triplet was then relaxed in VASP too, and there it lies 0.14 eV lower than the closed shell, and so takes its place. So the spin at +2 is unsure in r²SCAN+rVV10. Our DFT code then ran HSE06 on both spins, each held at its own structure in r²SCAN+rVV10. The higher spin's energy is VASP's for the closed shell plus our DFT code's difference, and its atoms' spins are our DFT code's, by Hirshfeld's partition. In HSE06 the triplet at +2 is 0.64 eV lower than the closed shell, and takes its place. At the closed shell's structure instead, the triplet lies 0.03 eV lower than the closed shell. No state with opposed spins and no net moment was sought.", "At a charge of 0, HSE06 leaves a force of 1.7 eV/Å, net of any in the perfect cell, on an atom, so that state might gain up to some tenths of an eV by relaxing.", "Each charge's spin was chosen in PBEsol, unless a triplet was run as above, and at a k-point that splits degenerate levels, so a higher one may be the true one. Only its likeliest places were calculated, so a lower one may have been missed. Only the nearest neighbours are listed, so longer bonds may be left out.", "The remaining notes are on the crystal's structure and ground state.", "The crystal lies 16 meV per atom above another structure of this formula, one from our own calculations in space group P4/n."]}, "run_times": {"this_property": ["Our DFT code, r²SCAN single point, 2 runs (14 atoms): 8 s (60 k-points) and 17 s (252 k-points) on 4 vCPUs.", "Our DFT code, r²SCAN single point with band energies (14 atoms, 60 k-points, bands at 137 k-points): 7 s on 16 vCPUs (AMD EPYC).", "Our DFT code, r²SCAN single point with band energies, 4 runs (14 atoms): from 6 s (60 k-points, bands at 10 k-points) to 11 s (108 k-points, bands at 4 k-points) on 4 vCPUs, summing to 37 s.", "Our DFT code, HSE06 single point with band energies (14 atoms, 72 k-points, bands at 6 k-points): 93 s on 16 vCPUs (AMD EPYC).", "Our DFT code, r²SCAN DFPT Γ-point phonons, permittivity and Born charges with their ground state (14 atoms, 96 k-points, further k-points of its own for the field's response): 23 s on 16 vCPUs (AMD EPYC).", "pydefect, finite-size charge corrections, 25 runs: 2 to 5 s each on 4 vCPUs, summing to 69 s.", "Our DFT code, r²SCAN+rVV10 relaxation of a supercell's atoms, to compare its spins, 2 runs (85 atoms, 1 k-point): 79 s (3 steps) and 9.8 min (spin-polarised, 11 steps) on 4 vCPUs (Intel Xeon).", "Our DFT code, HSE06 single point of a supercell, to compare its spins, 3 runs (85 atoms, 1 k-point): from 3.0 min to 6.5 min (spin-polarised) on 4 vCPUs (Intel Xeon), summing to 16 min.", "Its runs, timed or not, include those on the perfect crystal, and the semilocal search for the defect's structures."]}}